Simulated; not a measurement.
{"formula": "Mn2Fe2Ni2GaAl", "space_group": "P-4m2", "property": "plasma frequency and Fermi velocity", "method": {"name": "r²SCAN", "program": "The DFT code and BoltzTraP2 26.3.1", "known_error": "In our tests on 28 metals, its plasma frequencies missed the measured ones by 13% in the median and were mostly too high, most of all in the magnets Fe and FeSn, at 1.7 and 2.6 times the measured."}, "notes": ["BoltzTraP2 interpolated the bands from 354 irreducible k-points. The sums over the Fermi surface are at 300 K, without spin–orbit coupling. The plasma frequency is Drude's, unscreened. All electrons are taken to have one mean free path λ, which isn't calculated. Correlations that make electrons heavier are left out.", "These are the figures of the magnetic order that is given, and can change much with that order.", "The remaining notes are on the crystal's structure and ground state.", "r²SCAN puts the magnetic metals Cr, Fe and Co too low in energy beside many of their compounds, so one that has been made can seem unstable, most of all where that element is among its competing phases.", "A non-collinear magnetic order, of which none was calculated, may be lower.", "r²SCAN can give a metal moments that are too large, or that the real one lacks, and can choose the wrong order."], "caution": "The crystal's structure or ground state is in some doubt; see the notes after the results.", "structure": {"cell": {"a": 4.068, "c": 5.806}, "sites": [["Mn", "1a", 0, 0, 0], ["Mn", "1c", 0.5, 0.5, 0.5], ["Fe", "2g", 0, 0.5, 0.2496], ["Ni", "2g", 0, 0.5, 0.7484], ["Ga", "1b", 0.5, 0.5, 0], ["Al", "1d", 0, 0, 0.5]], "relaxed_in": "r²SCAN", "starting_structure": "a calculated one from the Open Quantum Materials Database"}, "values": {"plasma_frequency_eV": 3.51, "rms_fermi_velocity_1e5_m_per_s": 3.19, "resistivity_times_mean_free_path_1e-16_ohm_m2": 13.7, "lowest_plasma_frequency_eV": 3.5, "highest_plasma_frequency_eV": 3.54, "resistivity_times_mean_free_path_along_best_axis_1e-16_ohm_m2": 13.6, "resistivity_times_mean_free_path_along_worst_axis_1e-16_ohm_m2": 13.7, "spin_polarisation_of_current_percent": 14}, "ground_state": {"method": "r²SCAN", "program": "dft", "energy_above_hull_meV_per_atom": 112, "magnetic_order": "ferrimagnetic"}, "notes_on_the_results": {"notes": ["The plasma frequency is 3.50 eV in the ab plane and 3.54 along c, with a root mean square of 3.51.", "The resistivity times λ is 13.6 × 10⁻¹⁶ Ω m² in the ab plane and 13.7 along c, with a harmonic mean of 13.7.", "The mean plasma frequency is 2.65 eV for the majority spin and 2.30 eV for the minority spin, which add in squares. In these sums the two spins have 0.37 and 0.19 states per eV and atom, with root-mean-square velocities of 2.95 and 3.62 × 10⁵ m/s. With one relaxation time, the current's spin polarisation is 14%, in favour of the majority spin.", "The remaining notes are on the crystal's structure and ground state.", "In its magnetic order, a distortion shifts atoms by up to 0.05 Å, which is averaged out in the structure that is given."]}, "run_times": {"this_property": ["r²SCAN single point with band energies, 3 runs (8 atoms, 864 k-points, spin-polarised): from 17 s (bands at 147 k-points) to 44 s (bands at 354 k-points) on 16 vCPUs (AMD EPYC), summing to 1.7 min.", "BoltzTraP2, band interpolation and Boltzmann transport, 2 runs (8 atoms, 12 bands): 5 s (147 irreducible k-points) and 6 s (354 irreducible k-points) on 4 vCPUs (AMD EPYC).", "Together these used 28 vCPU-minutes."]}}